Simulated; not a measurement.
{"formula": "SrPdAl5", "space_group": "P4/mmm", "property": "relaxed structure and formation energy", "method": {"name": "r²SCAN", "program": "dft", "known_error": "On alloys and other crystals with few anions or none in our tests, it missed measured formation enthalpies by 0.05 eV per atom and volumes by 1.5% on average. Its competing phases and elements may have used any of our builds. Put on one zero, their energies agreed within 0.13 meV per atom in nine of ten, but about one magnetic run in fifty ended in another state."}, "notes": ["A learned potential took the relaxation's first steps, and DFT finished it. No distortion of lower symmetry was looked for, except any that an order of spins or orbitals brings, so the crystal may be unstable against one.", "The hull is built from a list of measured and predicted phases of these elements, in the same method. Most of those were relaxed by a learned potential and then loosely by DFT, which in a few left the potential's cell as it was.", "In our tests the cohesive energies of 22 transition metals missed by 0.4 eV per atom on average, and a compound carries its elements' errors in proportion.", "The states at the Fermi level are averaged over about 0.1 eV.", "A label such as Al1 counts that element's sites, in the structure's order.", "The formation energy is relative to fcc Sr (ferromagnetic in r²SCAN, unlike the real metal; the moments lower that metal by about 8 meV per Sr atom), fcc Pd (ferromagnetic in r²SCAN, unlike the real metal; the moments lower that metal by about 10 meV per Pd atom) and fcc Al.", "Our list of phases has no other structure of this formula, so none was compared."], "values": {"formation_energy_eV_per_atom": -0.297, "energy_above_hull_meV_per_atom": 173, "cohesive_energy_eV_per_atom": 3.7, "band_gap_eV": 0.0, "states_at_fermi_level_per_eV_per_atom": 0.26, "unenhanced_sommerfeld_coefficient_mJ_per_K2_per_mol_of_atoms": 0.6, "density_g_per_cm3": 4.0, "volume_Å3_per_atom": 19.51, "magnetic_order": "none", "dimensions_of_bonding": 3, "is_polar": false, "nearest_neighbours_Å": {"Pd–Al": 2.59, "Al–Al": 2.74, "Sr–Al": 3.08}, "neighbours": {"Sr": "12 Al (8 at 3.08 and 4 at 3.11 Å)", "Pd": "8 Al at 2.59 Å [cube]", "Al1": "8 Al at 3.08 Å and 4 Sr at 3.11 Å [cuboctahedron]", "Al2": "2 Pd at 2.59 Å, 7 Al (1 at 2.74, 2 at 3.08 and 4 at 3.11 Å) and 2 Sr at 3.08 Å"}, "shortest_distances_of_other_pairs_Å": {"Sr–Pd": 3.53}, "lowest_mixture_of_other_formulas": [{"formula": "SrPdAl6", "space_group": "P4/mmm", "share_of_atoms": 0.457, "formation_energy_eV_per_atom": -0.425, "structure_is_from": "Alexandria"}, {"formula": "Sr2Pd3Al9", "space_group": "C2/c", "share_of_atoms": 0.4, "formation_energy_eV_per_atom": -0.597, "structure_is_from": "Alexandria"}, {"formula": "SrAl4", "space_group": "I4/mmm", "share_of_atoms": 0.143, "formation_energy_eV_per_atom": -0.26, "structure_is_from": "the Materials Project"}], "energy_above_that_mixture_meV_per_atom": 173}, "structure": {"cell": {"a": 4.401, "c": 7.052}, "sites": [["Sr", "1a", 0, 0, 0], ["Pd", "1b", 0, 0, 0.5], ["Al", "1c", 0.5, 0.5, 0], ["Al", "4i", 0, 0.5, 0.306]], "relaxed_in": "r²SCAN", "before_relaxation": {"source": "a guess, made by putting other elements into a known structure and scaling its cell", "space_group": "P4/mmm", "cell": {"a": 4.403, "c": 7.065}, "sites": [["Sr", "1a", 0, 0, 0], ["Pd", "1b", 0, 0, 0.5], ["Al", "1c", 0.5, 0.5, 0], ["Al", "4i", 0, 0.5, 0.3038]]}}, "notes_on_the_results": {"notes": ["No moments survive from a start with parallel spins."]}, "run_times": {"relaxation_and_ground_state": ["The learned potential PET-MAD, first guess at the structure, which DFT may not use (7 atoms): 15 s on 4 vCPUs (AMD EPYC).", "r²SCAN single point, 4 runs (7 atoms): from 7 s (64 k-points, spin-polarised) to 10 s (256 k-points, spin-polarised, light settings) on 4 vCPUs (AMD EPYC), summing to 33 s.", "r²SCAN relaxation (7 atoms, 294 k-points, 4 steps): 11 s on 4 vCPUs (AMD EPYC).", "r²SCAN single point with band energies (7 atoms, 384 k-points, bands at 165 k-points): 8 s on 4 vCPUs (AMD EPYC).", "Together these used 4.5 vCPU-minutes."]}}